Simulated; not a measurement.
{"series": "The B–Cr system: Hall coefficients", "what_changes": "the structure, and the share of Cr where the formulas differ", "about": "These values are gathered from the members' own records, and the series may have further members that aren't given here. A pair of members is compared in the methods that have both. The methods disagree on it if two put it in opposite orders, each by more than any stated margin, and it's otherwise too close to tell if one is within that margin. Signs are counted likewise. A percentage is null where the mean size is within the margin. Agreement between methods doesn't show that they're right.", "quantities": [{"quantity": "the mean weak-field Hall coefficient at 295 K, for equal mean free paths, in 1e-10 m³/C", "methods_and_checks": ["Plane-wave PAW DFT, on perfect crystals at zero pressure, some of which may really be disordered, or stable only at another pressure or temperature. The main method is r²SCAN. Every method takes the main one's 0 K lattice. The transport is semiclassical, and the scattering isn't calculated: all states are assumed to have equal paths. The mean is a third of the Hall tensor's trace, and is negative for electrons. Our Hall coefficients missed their lab check, which was fixed beforehand for equal paths. In 15 nonmagnetic compounds at room temperature, two of them silicides and none an aluminide, the main method's differed from the measured ones by a median 59%, with one sign wrong, and 5 of 14 elements' signs were wrong too. For equal times the compounds' differed by 57%, with no sign wrong. With the phonons' own scattering they differed by 39%, with no sign wrong, in the 14 that gave a value. Most of the measurements are of films or were read off figures, and three doubtful ones were left out. Other studies of three of our worst misses, which we looked for only afterwards, differ from those used by up to tenfold and lie nearer to ours, so these figures may overstate our errors up to twofold."], "members": [{"member": "CrB4 (Immm)", "note": "Its lattice has imaginary harmonic phonons at 295 K in r²SCAN, of up to 20i meV. Whether the real crystal keeps this structure wasn't calculated. In r²SCAN its bands' parts of the mean Hall coefficient for equal paths nearly cancel, so unequal scattering could change even its sign. In r²SCAN its ρλ differs 3.8-fold between directions, so a polycrystal's Hall coefficient can lie far from this mean.", "r²SCAN": -6.04, "PBEsol": -5.26, "LAK": -8.28, "HSE06": -8.82}, {"member": "CrB4 (Pnnm)", "note": "In r²SCAN its bands' parts of the mean Hall coefficient for equal paths nearly cancel, so unequal scattering could change even its sign. In r²SCAN its ρλ differs 3.5-fold between directions, so a polycrystal's Hall coefficient can lie far from this mean.", "r²SCAN": -5.94, "PBEsol": -5.01, "LAK": -7.94, "HSE06": -19.0}, {"member": "Cr5B3 (I4/mcm)", "note": "In HSE06 the program warned of a possible lower state, with a gap or unpaired spins, though true metals can get that warning too. None was searched for.", "r²SCAN": -1.41, "PBEsol": -1.26, "LAK": -1.57, "HSE06": -1.93}, {"member": "Cr2B (I4/mcm)", "note": "In HSE06 the program warned of a possible lower state, with a gap or unpaired spins, though true metals can get that warning too. None was searched for. Its lattice has imaginary harmonic phonons at 295 K in r²SCAN, of up to 7.4i meV. Whether the real crystal keeps this structure wasn't calculated. For a field along at least one axis, the Hall coefficient's sign depends on the scattering. In r²SCAN its ρλ differs 2.3-fold between directions, so a polycrystal's Hall coefficient can lie far from this mean.", "r²SCAN": -1.5, "PBEsol": -0.797, "LAK": -2.27, "HSE06": -3.48}], "agreement": {"margin": 0.05, "all methods": {"on_each_member's_sign": {"agree": 4, "disagree": 0}, "on_each_pair's_order": {"agree": 4, "disagree": 2}}, "PBEsol against r²SCAN": {"on_each_member's_sign": {"agree": 4, "disagree": 0}, "on_each_pair's_order": {"agree": 5, "disagree": 1}, "mean_difference": 0.641, "mean_absolute_difference_as_percent_of_the_mean_size": 17.2, "mean_absolute_difference_in_changes_between_members_as_percent_of_their_mean_size": 13.2}, "LAK against r²SCAN": {"on_each_member's_sign": {"agree": 4, "disagree": 0}, "on_each_pair's_order": {"agree": 6, "disagree": 0}, "mean_difference": -1.29, "mean_absolute_difference_as_percent_of_the_mean_size": 34.7, "mean_absolute_difference_in_changes_between_members_as_percent_of_their_mean_size": 40.8}, "HSE06 against r²SCAN": {"on_each_member's_sign": {"agree": 4, "disagree": 0}, "on_each_pair's_order": {"agree": 5, "disagree": 1}, "mean_difference": -4.58, "mean_absolute_difference_as_percent_of_the_mean_size": 123.2, "mean_absolute_difference_in_changes_between_members_as_percent_of_their_mean_size": 209.6}}}, {"quantity": "the mean weak-field Hall coefficient at 295 K, for equal relaxation times, in 1e-10 m³/C", "methods_and_checks": ["Plane-wave PAW DFT, on perfect crystals at zero pressure, some of which may really be disordered, or stable only at another pressure or temperature. The main method is r²SCAN. Every method takes the main one's 0 K lattice. The transport is semiclassical, and the scattering isn't calculated: all states are assumed to have equal times. The mean is a third of the Hall tensor's trace, and is negative for electrons. Our Hall coefficients missed their lab check, which was fixed beforehand for equal paths. In 15 nonmagnetic compounds at room temperature, two of them silicides and none an aluminide, the main method's differed from the measured ones by a median 59%, with one sign wrong, and 5 of 14 elements' signs were wrong too. For equal times the compounds' differed by 57%, with no sign wrong. With the phonons' own scattering they differed by 39%, with no sign wrong, in the 14 that gave a value. Most of the measurements are of films or were read off figures, and three doubtful ones were left out. Other studies of three of our worst misses, which we looked for only afterwards, differ from those used by up to tenfold and lie nearer to ours, so these figures may overstate our errors up to twofold."], "members": [{"member": "CrB4 (Immm)", "note": "Its lattice has imaginary harmonic phonons at 295 K in r²SCAN, of up to 20i meV. Whether the real crystal keeps this structure wasn't calculated. In r²SCAN its bands' parts of the mean Hall coefficient for equal paths nearly cancel, so unequal scattering could change even its sign. In r²SCAN its ρλ differs 3.8-fold between directions, so a polycrystal's Hall coefficient can lie far from this mean.", "r²SCAN": -5.69, "PBEsol": -2.82, "LAK": -8.0, "HSE06": -20.5}, {"member": "CrB4 (Pnnm)", "note": "In r²SCAN its bands' parts of the mean Hall coefficient for equal paths nearly cancel, so unequal scattering could change even its sign. In r²SCAN its ρλ differs 3.5-fold between directions, so a polycrystal's Hall coefficient can lie far from this mean.", "r²SCAN": -6.93, "PBEsol": -3.11, "LAK": -9.8, "HSE06": -33.0}, {"member": "Cr5B3 (I4/mcm)", "note": "In HSE06 the program warned of a possible lower state, with a gap or unpaired spins, though true metals can get that warning too. None was searched for.", "r²SCAN": -2.11, "PBEsol": -1.92, "LAK": -2.37, "HSE06": -2.72}, {"member": "Cr2B (I4/mcm)", "note": "In HSE06 the program warned of a possible lower state, with a gap or unpaired spins, though true metals can get that warning too. None was searched for. Its lattice has imaginary harmonic phonons at 295 K in r²SCAN, of up to 7.4i meV. Whether the real crystal keeps this structure wasn't calculated. For a field along at least one axis, the Hall coefficient's sign depends on the scattering. In r²SCAN its ρλ differs 2.3-fold between directions, so a polycrystal's Hall coefficient can lie far from this mean.", "r²SCAN": -2.58, "PBEsol": -1.91, "LAK": -3.26, "HSE06": -3.92}], "agreement": {"margin": 0.05, "all methods": {"on_each_member's_sign": {"agree": 4, "disagree": 0}, "on_each_pair's_order": {"agree": 5, "disagree": 0, "too_close_to_tell": 1}}, "PBEsol against r²SCAN": {"on_each_member's_sign": {"agree": 4, "disagree": 0}, "on_each_pair's_order": {"agree": 5, "disagree": 0, "too_close_to_tell": 1}, "mean_difference": 1.89, "mean_absolute_difference_as_percent_of_the_mean_size": 43.6, "mean_absolute_difference_in_changes_between_members_as_percent_of_their_mean_size": 74.5}, "LAK against r²SCAN": {"on_each_member's_sign": {"agree": 4, "disagree": 0}, "on_each_pair's_order": {"agree": 6, "disagree": 0}, "mean_difference": -1.53, "mean_absolute_difference_as_percent_of_the_mean_size": 35.4, "mean_absolute_difference_in_changes_between_members_as_percent_of_their_mean_size": 53.8}, "HSE06 against r²SCAN": {"on_each_member's_sign": {"agree": 4, "disagree": 0}, "on_each_pair's_order": {"agree": 6, "disagree": 0}, "mean_difference": -10.7, "mean_absolute_difference_as_percent_of_the_mean_size": 247.4, "mean_absolute_difference_in_changes_between_members_as_percent_of_their_mean_size": 511.4}}}, {"quantity": "the transverse magnetoresistance at 295 K, in 10 T and for a path of 10 nm, in %", "methods_and_checks": ["Plane-wave PAW DFT, on perfect crystals at zero pressure, some of which may really be disordered, or stable only at another pressure or temperature. The main method is r²SCAN. Every method takes the main one's 0 K lattice. The transport is semiclassical, and the scattering isn't calculated: all states are assumed to have equal paths. It's a mean over three axes at right angles, and has no lab check."], "members": [{"member": "CrB4 (Immm)", "note": "Its lattice has imaginary harmonic phonons at 295 K in r²SCAN, of up to 20i meV. Whether the real crystal keeps this structure wasn't calculated.", "r²SCAN": 1.7, "PBEsol": 1.9, "LAK": 1.8, "HSE06": 2.6}, {"member": "CrB4 (Pnnm)", "r²SCAN": 1.8, "PBEsol": 1.8, "LAK": 1.9, "HSE06": 2.5}, {"member": "Cr5B3 (I4/mcm)", "note": "In HSE06 the program warned of a possible lower state, with a gap or unpaired spins, though true metals can get that warning too. None was searched for.", "r²SCAN": 4.3, "PBEsol": 4.5, "LAK": 4.2, "HSE06": 3.9}, {"member": "Cr2B (I4/mcm)", "note": "In HSE06 the program warned of a possible lower state, with a gap or unpaired spins, though true metals can get that warning too. None was searched for. Its lattice has imaginary harmonic phonons at 295 K in r²SCAN, of up to 7.4i meV. Whether the real crystal keeps this structure wasn't calculated.", "r²SCAN": 1.9, "PBEsol": 1.7, "LAK": 1.9, "HSE06": 2.0}], "agreement": {"margin": 0.01, "all methods": {"on_each_member's_sign": {"agree": 4, "disagree": 0}, "on_each_pair's_order": {"agree": 3, "disagree": 3}}, "PBEsol against r²SCAN": {"on_each_member's_sign": {"agree": 4, "disagree": 0}, "on_each_pair's_order": {"agree": 3, "disagree": 3}, "mean_difference": 0.05, "mean_absolute_difference_as_percent_of_the_mean_size": 6.2, "mean_absolute_difference_in_changes_between_members_as_percent_of_their_mean_size": 17.7}, "LAK against r²SCAN": {"on_each_member's_sign": {"agree": 4, "disagree": 0}, "on_each_pair's_order": {"agree": 5, "disagree": 0, "too_close_to_tell": 1}, "mean_difference": 0.025, "mean_absolute_difference_as_percent_of_the_mean_size": 3.1, "mean_absolute_difference_in_changes_between_members_as_percent_of_their_mean_size": 8.9}, "HSE06 against r²SCAN": {"on_each_member's_sign": {"agree": 4, "disagree": 0}, "on_each_pair's_order": {"agree": 3, "disagree": 3}, "mean_difference": 0.325, "mean_absolute_difference_as_percent_of_the_mean_size": 21.6, "mean_absolute_difference_in_changes_between_members_as_percent_of_their_mean_size": 57.0}}}]}